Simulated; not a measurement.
{"formula": "HfTa(PO4)3", "space_group": "R3c", "property": "lattice thermal conductivity", "of": {"temperature_K": 300}, "method": {"name": "the phonons' Boltzmann equation with three-phonon, four-phonon and isotope scattering, and wave-like tunnelling between branches, on forces from r²SCAN", "program": "The DFT code, and phono3py 4.13, with our own scripts for the force constants, the four-phonon rates and the isotopes' scattering", "known_error": "In our test of r²SCAN near 300 K on 44 crystals that are bonded in three dimensions, it lay typically 13% above single crystals' measured values and 50% above polycrystals', and one in ten was off by a factor of 2. Our first tests had four-phonon rates from the quartic constants alone. With this record's method, on r²SCAN's or r²SCAN+rVV10's forces from the DFT code, 68 crystals' conductivities near 300 K lay a median of 12% above their measured values, and missed them by a factor of 1.3 on average. Most of those have no molecular ion."}, "notes": ["The crystal is taken as perfectly ordered, and any mixing of its elements on one kind of site, as in a solid solution, would usually lower the conductivity, and greatly if their masses differ widely.", "The conductivity is a mean over directions, for the perfect lattice as it is at 0 K, whether or not that survives to this temperature.", "The force constants were fitted to the forces in 48 randomly displaced supercells, with Born charges found by perturbation theory with r²SCAN.", "The strongest bonds set the cubic forces' share, which says little of a loosely held atom.", "The carriers' medians are weighted by the heat that each mode carries, and that of the free path needn't be the product of the other two. These medians follow whichever modes still carry the heat, so more scattering can raise them.", "Branches are counted from the lowest at each wavevector.", "The phonons' mesh has 225 wavevectors, and a listed mode's share of the heat is that of all its equivalent wavevectors together. The modes nearest Γ also stand for the longer waves that the mesh misses, so their shares, and those of the lowest frequencies, depend on the mesh. The four-phonon rates are sampled at random, so the lifetime and share of a mode that is scattered mostly that way can be far off.", "Tunnelling between branches is in the conductivity, and is left out of the shares of the heat and of the medians.", "An element's sites are numbered in the order in which the structure lists them.", "Wavevectors q are in the reciprocal axes of the conventional cell.", "The values leave out spin–orbit coupling.", "The remaining notes are on the crystal's structure and ground state.", "In a wide-gap oxide of Ti, V, Nb, Ta, Mo or W, the gap in r²SCAN is typically 0 to 15% below the measured edge of absorption, by our tests."], "values": {"conductivity_W_per_m_K": 1.4, "conductivity_by_axis_W_per_m_K": {"a": 1.5, "b": 1.5, "c": 1.2}, "isotopically_pure_conductivity_W_per_m_K": 1.4, "conductivity_in_100_nm_grains_W_per_m_K": 1.3, "conductivity_by_axis_within_one_100_nm_grain_W_per_m_K": {"a": 1.4, "b": 1.4, "c": 1.2}, "frequency_below_which_heat_is_carried_in_100_nm_grains_cm-1": {"50%": 74, "90%": 215}, "percent_of_heat_by_the_lowest_three_branches_in_100_nm_grains": 38, "lattice_thermal_diffusivity_mm2_per_s": 0.78, "isochoric_heat_capacity_MJ_per_m3_K": 1.82, "heat_carriers": {"median_free_path_nm": null, "median_speed_km_per_s": 2.6, "median_lifetime_ps": null, "percent_of_heat_capacity_that_carries_half_the_heat": null}, "frequency_below_which_heat_is_carried_cm-1": {"50%": 68, "90%": 203}, "percent_of_heat_by_frequency_cm-1": {"0 to 50": 38, "50 to 100": 29, "100 to 150": 18, "150 to 200": 5, "200 to 250": 4, "250 to 300": 0, "300 to 350": 2, "over 350": 5}, "percent_of_heat_by_branch": {"1": 23, "2": 16, "3": 4, "4": 2, "5": 7, "6": 5, "7 to 102": 43}, "modes_that_carry_the_most_heat": [{"branch": 1, "at": "q = (0, 1/5, 1/3)", "equivalent_wavevectors": 6, "frequency_cm-1": 27, "speed_km_per_s": 3.8, "lifetime_ps": null, "percent_of_heat": null}, {"branch": 2, "at": "q = (1/5, 0, 0)", "equivalent_wavevectors": 6, "frequency_cm-1": 32, "speed_km_per_s": 3.5, "lifetime_ps": null, "percent_of_heat": null}, {"branch": 1, "at": "q = (1/5, 0, 1/3)", "equivalent_wavevectors": 6, "frequency_cm-1": 31, "speed_km_per_s": 3.8, "lifetime_ps": null, "percent_of_heat": null}, {"branch": 5, "at": "q = (1/5, 0, 0)", "equivalent_wavevectors": 6, "frequency_cm-1": 61, "speed_km_per_s": 6.1, "lifetime_ps": null, "percent_of_heat": null}, {"branch": 1, "at": "q = (1/5, 0, 0)", "equivalent_wavevectors": 6, "frequency_cm-1": 31, "speed_km_per_s": 3.3, "lifetime_ps": null, "percent_of_heat": null}, {"branch": 2, "at": "q = (0, 1/5, 1/3)", "equivalent_wavevectors": 6, "frequency_cm-1": 31, "speed_km_per_s": 2.9, "lifetime_ps": null, "percent_of_heat": null}, {"branch": 1, "at": "q = (1/5, 0, 2/3)", "equivalent_wavevectors": 6, "frequency_cm-1": 30, "speed_km_per_s": 3.3, "lifetime_ps": null, "percent_of_heat": null}, {"branch": 6, "at": "q = (0, 1/5, 1/3)", "equivalent_wavevectors": 6, "frequency_cm-1": 70, "speed_km_per_s": 4.9, "lifetime_ps": null, "percent_of_heat": null}], "heat_capacity_weighted_anharmonic_linewidth_percent_of_frequency": 3.6, "cubic_forces_at_classical_thermal_displacements_percent_of_harmonic": 13, "four_phonon_percent_of_heat_carrying_phonons_scattering": 17, "tunnelling_percent_of_conductivity": 38}, "structure": {"cell": {"a": 8.774, "c": 22.51}, "sites": [["Hf", "6a", 0, 0, -0.0016], ["Ta", "6a", 0, 0, 0.215], ["P", "18b", 0.0564, 0.3805, 0.2745], ["O", "18b", 0.0225, 0.1966, 0.5534], ["O", "18b", 0.0445, 0.1999, 0.2649], ["O", "18b", 0.1447, 0.4601, 0.618], ["O", "18b", 0.1742, 0.4663, 0.3296]], "relaxed_in": "r²SCAN", "starting_structure": "a calculated one from the Materials Project"}, "ground_state": {"method": "r²SCAN", "program": "dft", "energy_above_hull_meV_per_atom": 0, "magnetic_order": "none"}, "notes_on_the_results": {"notes": ["The isotopes' scattering is by Tamura's formula, with each atom's density of modes from our own sum over 9,803 wavevectors, in place of phono3py's widths.", "The four-phonon rates are our own sum of the golden rule. Beside the quartic constants, their amplitude has the cubic ones in second order, which cancel much of the quartic term where stiff bonds swing.", "Resonances, which the three-phonon rates already count, are subtracted from the four-phonon ones, and a rate that then falls below zero is set to zero.", "The mean conductivity may not be converged, since in the relaxation-time approximation it changes by 13% between a coarser mesh of phonons and this one.", "The conductivity along c may not be converged, since the mesh of phonons has no more wavevectors along c than the coarser one that checks it.", "The values along a and b are rough, since in the relaxation-time approximation they change by 23% between a coarser mesh of phonons and this one.", "In a piezoelectric crystal single modes' lifetimes are sensitive to the dynamical quadrupoles, which are left out. So the listed modes have no lifetimes or shares of the heat, and only the speed is given for the carriers.", "The conductivity would be 16% higher without four-phonon scattering, and unchanged in the relaxation-time approximation.", "Our own correction for the longest sound waves, which phono3py's mesh samples poorly, gives 8% of the conductivity.", "The grains' walls are taken to scatter every phonon. The conductivity in grains includes 0.54 W/(m K) of tunnelling, which was calculated again with the walls' scattering added to the modes' widths. The values by axis within one grain include tunnelling.", "Tunnelling isn't calculated again for the mean values without four-phonon scattering and with one isotope of each element, but is held at 0.54 W/(m K).", "By the fitted force constants, the lowest optical mode at Γ is 46 cm⁻¹, with 83% of its kinetic energy on O (33% on O1 and 27% on O4); and the lowest mode of the waves that double the cell, at q = (1/2, 0, 1/2), is 33 cm⁻¹, with 62% of its kinetic energy on O (19% on O1 and 15% on O3), 15% on P and 13% on Hf. Under 40 cm⁻¹ the fit can be off by tens of cm⁻¹, and can hide a weak instability. A mode can be low because its atoms are heavy, so these shares needn't show which atom is held most loosely.", "A separate calculation of its harmonic spectrum, by frozen waves, found no imaginary mode at its own wavevectors."]}, "run_times": {"this_property": ["Drawing of randomly displaced supercells: 3 s on 4 vCPUs (AMD EPYC).", "r²SCAN single point, 52 runs: from 9 s (102 atoms, 2 k-points) to 48 s (136 atoms, 2×2×2 k-mesh) on 16 vCPUs (AMD EPYC), summing to 20 min.", "r²SCAN DFPT permittivity and Born charges with their ground state (34 atoms, 25 k-points, further k-points of its own for the field's response): 22 s on 16 vCPUs (AMD EPYC).", "phono3py and our own script, phonon Boltzmann transport with three-phonon scattering and randomly sampled four-phonon processes, after a fit of force constants to given forces (34 atoms, 225 three-phonon q-points): 17 min on 16 vCPUs (AMD EPYC).", "Together these used 9.8 vCPU-hours."]}}